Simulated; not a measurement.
{"formula": "Fe2Al3", "space_group": "I4/mmm", "property": "phonon-limited electrical resistivity", "method": {"name": "An attempt at harmonic phonons and their coupling to each spin's electrons by linear response in PBEsol, without spin–orbit coupling", "program": "dft", "known_error": "It leaves out magnons and disorder of the spins, and in our tests it gave 0.24 to 0.79 times the measured resistivities of seven magnets that are ordered at 300 K, and Fe's current a polarisation of 21%, against 77% measured in a film (arXiv:2412.20531)."}, "notes": ["It's in PBEsol since we don't run r²SCAN's linear response on magnets.", "The remaining notes are on the crystal's structure and ground state.", "r²SCAN puts the magnetic metals Cr, Fe and Co too low in energy beside many of their compounds, so one that has been made can seem unstable, most of all where that element is among its competing phases.", "r²SCAN can give a metal moments that are too large, or that the real one lacks, and can choose the wrong order."], "values": {"resistivity_300K_microohm_cm": null}, "structure": {"cell": {"a": 2.956, "c": 14.215}, "sites": [["Fe", "4e", 0, 0, 0.3987], ["Al", "2a", 0, 0, 0], ["Al", "4e", 0, 0, 0.1894]], "relaxed_in": "r²SCAN", "starting_structure": "a calculated one from the Alexandria database"}, "ground_state": {"method": "r²SCAN", "program": "dft", "energy_above_hull_meV_per_atom": 56, "magnetic_order": "antiferromagnetic"}, "notes_on_the_results": {"notes": ["No value is given. PBEsol loses its moments, so the response would be of another state than the ground state's. Either state may be the real one."]}, "run_times": {"this_property": ["PBEsol single point, 3 runs (10 atoms): from 6 s (72 k-points, spin-polarised) to 17 s (768 k-points) on 4 vCPUs (AMD EPYC), summing to 39 s.", "PBEsol relaxation (10 atoms, 336 k-points, 6 steps): 11 s on 4 vCPUs (AMD EPYC).", "Together these used 3.3 vCPU-minutes."]}}